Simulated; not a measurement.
{"formula": "DyNiZn", "space_group": "P-62m", "property": "electric field gradients and quadrupole couplings", "method": {"name": "r²SCAN", "program": "our DFT code", "known_error": "In our tests on 74 crystals, 83 quadrupole couplings of various elements lay typically 10% from the measured ones, and within 25% four times in five, though small ones can be far off."}, "notes": ["The gradients are for atoms at rest. Vzz is the tensor's principal value of largest size. A coupling is the size of eQVzz/h, for the isotope's tabulated quadrupole moment Q (Stone, IAEA, INDC(NDS)-0833, 2021). A site's number counts its element's sites in the structure's order.", "In our tests on five metals of lanthanides with 4f in the core, each relaxed in both codes, our DFT code's and VASP's gradients at atoms other than the lanthanide and Pt differed by up to a quarter, and small ones and their asymmetries by more.", "Any hyperfine field from the 4f moments of Dy is left out.", "The remaining notes are on the crystal's structure and ground state.", "Dy is calculated as trivalent, with its 4f electrons held in the core, so their moment and levels are left out. Its PAW file is pslibrary's, regenerated with an added f projector that was set by agreement with VASP."], "caution": "Some of these results are doubtful; see the notes after them.", "values": {"sites": {"Dy": {"Vzz_1e21_V_per_m2": null}, "Ni1": {"Vzz_1e21_V_per_m2": 0.56, "asymmetry": 0.0, "isotope": "61Ni", "quadrupole_coupling_size_MHz": 2.21, "highest_NQR_line_MHz": 1.1}, "Ni2": {"Vzz_1e21_V_per_m2": 6.0, "asymmetry": 0.0, "isotope": "61Ni", "quadrupole_coupling_size_MHz": 23.5, "highest_NQR_line_MHz": 11.7}, "Zn": {"Vzz_1e21_V_per_m2": 1.6, "asymmetry": 0.95, "Vzz_axis": "at right angles to c", "isotope": "67Zn", "quadrupole_coupling_size_MHz": 4.71, "highest_NQR_line_MHz": 1.26}}}, "structure": {"cell": {"a": 6.966, "c": 3.715}, "sites": [["Dy", "3f", 0.4103, 0, 0], ["Ni", "1a", 0, 0, 0], ["Ni", "2d", "1/3", "2/3", 0.5], ["Zn", "3g", 0.7594, 0, 0.5]], "relaxed_in": "r²SCAN", "starting_structure": "a calculated one from the Materials Project"}, "ground_state": {"method": "r²SCAN", "program": "our DFT code", "energy_above_hull_meV_per_atom": 1, "magnetic_order_without_4f_moments": "none"}, "notes_on_the_results": {"notes": ["In 10²¹ V/m², Vzz comes out as +2.89 (asymmetry 0.46) at Dy. That isn't given as a value, since the 4f electrons are frozen as a round shell, which leaves out their own gradient.", "The gradient at Ni1 and Ni2 is less sure than the known error says. In our repeats of gradients over 0.3 × 10²¹ V/m² that passed our other checks, our DFT code's and VASP's sizes differed by over a quarter at 17 of 48 sites of Ni and 12 of 44 of Ir, against 4% of all others.", "At Ni1 and Ni2, a coarser mesh of k-points may change the gradient by up to a quarter, or by 0.04 × 10²¹ V/m² where it is small.", "Where the asymmetry is near 1, Vzz's sign and axis say little."]}, "run_times": {"this_property": ["Our DFT code, r²SCAN single point with electric field gradients (9 atoms, 3,168 k-points): 34 s on 16 vCPUs (AMD EPYC).", "Our DFT code, r²SCAN single point with electric field gradients (9 atoms, 1,377 k-points): 49 s on 4 vCPUs (AMD EPYC).", "Together these used 12 vCPU-minutes."]}}